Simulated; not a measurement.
{"formula": "BaZrGe3O9", "space_group": "P-6c2", "property": "surface energy and band edges", "of": {"face": "(1 0 -1 1)", "terminations": ["O, with O at 0.14 Å and Ge2O3 at 0.40 Å beneath it as cut", "BaO3, with O at 0.34 Å beneath it as cut"]}, "method": {"name": "r²SCAN on a slab, with HSE06 for the band edges that are marked so", "program": "dft", "known_error": "We haven't tested such a face's values against measurement."}, "notes": ["The cut parts groups that share a corner in the crystal, and leaves the bridging O on only one of them. Such a face may bond again in a way that wasn't found, and lie much lower.", "The slab's two sides differ, so its energy and stress are their means, and any pair of numbers is in the order of the terminations.", "The slab is bare and stoichiometric. A learned potential (PET-OMat) chose its cut and starting positions, from which r²SCAN relaxed it, with its middle held. A reconstruction may have been missed.", "The remaining notes are on the crystal's structure and ground state.", "The gap in r²SCAN is typically 20 to 30% too narrow, by our tests."], "caution": "Some of these results are doubtful; see the notes after them.", "structure": {"cell": {"a": 6.947, "c": 10.492}, "sites": [["Ba", "2a", 0, 0, 0], ["Zr", "2c", "1/3", "2/3", 0], ["Ge", "6k", 0.4386, 0.0428, 0.25], ["O", "6k", 0.4021, 0.2772, 0.25], ["O", "12l", 0.0979, 0.4059, 0.1118]], "relaxed_in": "r²SCAN", "starting_structure": "a calculated one from the Open Quantum Materials Database", "slab": {"atoms": 84, "thickness_A": 15.7, "surface_cell": {"a": 6.95, "b": 12.58, "gamma": 74.0}}}, "values": {"mean_surface_energy_J_per_m2": 1.25, "ionisation_energy_eV": null, "electron_affinity_eV": null, "mean_tensile_surface_stress_averaged_over_directions_N_per_m": 1.1, "outer_atoms_move_out_from_slab_middle_A": [{"O": -0.04}, {"O": {"least": -0.16, "greatest": 0.07}, "Ba": -0.18}]}, "ground_state": {"method": "r²SCAN", "program": "dft", "energy_above_hull_meV_per_atom": 12, "magnetic_order": "none"}, "notes_on_the_results": {"notes": ["Once relaxed, the slab seems to have an electric field inside, which tilts its levels from one face to the other. So its levels are unreliable, and aren't given as values.", "Relaxing moves Ge atoms by up to 1.1 Å, so the values are of a face that has rearranged, and may no longer end as it was cut.", "The cut breaks 4.8 Ba–O (2.81 Å), 3.6 Ge–O (1.73 to 1.77 Å) and 2.4 Zr–O (2.09 Å) bonds per nm², besides 6.0 Ba–O (3.61 Å) contacts, for the two new faces together."]}, "run_times": {"this_property": ["The learned potential PET-OMat, first guess at the structure, which DFT may not use (28 atoms): 8 s on 4 vCPUs (Intel Xeon).", "The learned potential PET-OMat, screening and relaxations of candidate slabs, 5 runs: from 3.2 min (at most 128 atoms, 1 face) to 9.9 min (at most 128 atoms, 9 faces) on 16 vCPUs, summing to 30 min.", "r²SCAN single point, 18 runs: from 12 s (56 atoms, 2 k-points, cell with vacuum) to 8.8 min (140 atoms, 32 k-points, cell with vacuum) on 16 vCPUs, summing to 42 min.", "r²SCAN single point, 2 runs (28 atoms): 32 s (24 k-points) and 40 s (30 k-points) on 4 vCPUs (Intel Xeon).", "r²SCAN single point, 4 runs: from 37 s (28 atoms, 28 k-points) to 3.0 min (56 atoms, 15 k-points, cell with vacuum) on 4 vCPUs (Intel Xeon), summing to 6.8 min.", "r²SCAN relaxation in a fixed cell (56 atoms, 6 k-points, cell with vacuum, 18 steps): 9.6 min on 4 vCPUs (AMD EPYC).", "r²SCAN relaxation in a fixed cell, 6 runs (cell with vacuum): from 42 s (56 atoms, 6 k-points, 8 steps) to 3.3 min (84 atoms, 12 k-points, 12 steps) on 16 vCPUs (AMD EPYC), summing to 12 min.", "r²SCAN single point with band energies, 3 runs (cell with vacuum): from 89 s (84 atoms, 6 k-points, bands at 17 k-points) to 5.7 min (84 atoms, 48 k-points, bands at 14 k-points) on 16 vCPUs (AMD EPYC), summing to 11 min.", "r²SCAN single point with band energies (28 atoms, 18 k-points, bands at 1 k-point): 20 s on 4 vCPUs (Intel Xeon).", "HSE06 single point with band energies (28 atoms, 18 k-points, bands at 1 k-point): 28 s on 16 vCPUs (AMD EPYC).", "HSE06 single point (56 atoms, 2 k-points, cell with vacuum): 56 s on 16 vCPUs (AMD EPYC).", "Together these used 27 vCPU-hours.", "These runs were for 6 cuts of its faces together."]}}